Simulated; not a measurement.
{"formula": "Ge4Sb2Te7", "space_group": "R-3m", "property": "Bader charges", "method": {"name": "r²SCAN+rVV10, with Bader's analysis of the density", "program": "our DFT code", "known_error": "In our tests on over 100 crystals, our DFT code's and VASP's mean charges of an element differed by 0.01 e in the median, and by about 0.3 e at most, in perchlorates, where our DFT code's match a calculation with all the electrons."}, "notes": ["Sites are numbered by element in the order of the structure's list, and are given only where an element's atoms differ by 0.05 e or more.", "A Bader charge is not an oxidation state: in a salt it's usually smaller, and in an alloy it also counts how the atoms share the space.", "Our own script averages the atoms' charges, and gives any maximum of the density on a bond between two like atoms of a non-metal or metalloid to those atoms.", "The values leave out spin–orbit coupling.", "The remaining notes are on the crystal's structure and ground state.", "The ground state's two gaps alone don't show whether spin–orbit coupling has inverted the bands.", "Without spin–orbit coupling, a narrow gap in r²SCAN+rVV10 of a compound of Sb, Te, Hg or Tl can be too wide as well as too narrow.", "With spin–orbit coupling a gap in r²SCAN+rVV10 is usually too narrow, unless the bands are inverted, so it needn't be nearer the real one than the gap without."], "structure": {"cell": {"a": 4.23, "c": 72.338}, "sites": [["Ge", "6c", 0, 0, 0.0708], ["Ge", "6c", 0, 0, 0.3098], ["Sb", "6c", 0, 0, 0.4553], ["Te", "3a", 0, 0, 0], ["Te", "6c", 0, 0, 0.1456], ["Te", "6c", 0, 0, 0.2394], ["Te", "6c", 0, 0, 0.3804]], "relaxed_in": "r²SCAN+rVV10", "starting_structure": "a calculated one, made by putting other elements into a structure from the Materials Project or the Crystallography Open Database and relaxing it with the learned potential PET-OMat"}, "values": {"mean_charges_e": {"Ge": 0.43, "Sb": 0.59, "Te": -0.41}, "charges_of_unlike_sites_e": {"Te1": -0.43, "Te2": -0.35, "Te3": -0.46, "Te4": -0.43}, "mean_basin_volumes_Å3": {"Ge": 20.1, "Sb": 25.5, "Te": 34.6}}, "ground_state": {"method": "r²SCAN+rVV10", "program": "our DFT code", "energy_above_hull_meV_per_atom": 27, "magnetic_order": "none"}, "run_times": {"this_property": ["Our DFT code, r²SCAN+rVV10 single point with Bader charges (13 atoms, 121 k-points): 35 s on 4 vCPUs (AMD EPYC)."]}}